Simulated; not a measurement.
{"formula": "Cs2CdSn3Se8", "space_group": "P2_12_12_1", "property": "a calculation that gave no result", "of": "the gap in a hybrid made for molecules, with unscreened exchange at long range", "method": {"name": "a long-range corrected hybrid, starting from the crystal as relaxed in r²SCAN+rVV10", "program": "The DFT code and perhaps", "settings": {"hybrid": "LC-wPBE"}, "in_general": "CAM-B3LYP (Yanai et al., 2004) and LC-ωPBE (Vydrov and Scuseria, 2006) lack a crystal's screening. Spin–orbit coupling and zero-point motion are left out. Allowing for those, in our tests CAM-B3LYP's gaps were 1 to 3 eV too wide in semiconductors and main-group oxides, and LC-ωPBE's 4 to 5, reaching 5 and 7 with partly filled d shells. CAM-B3LYP was within about 1 eV in alkali halides and alkaline-earth fluorides. The DFT code gives the levels and the moments. Our own scripts find the band edges, taking levels between the k-mesh's points from a like hybrid of shorter range."}, "notes": ["Its times may leave out other runs that it had begun."], "structure": {"cell": {"a": 7.962, "b": 12.67, "c": 18.559}, "sites": [["Cs", "4a", 0.2442, 0.1844, 0.1565], ["Cs", "4a", 0.249, 0.8787, 0.0499], ["Cd", "4a", 0.0169, 0.9978, 0.3461], ["Sn", "4a", 0.0077, 0.479, 0.6535], ["Sn", "4a", 0.2341, 0.4258, 0.9847], ["Sn", "4a", 0.2393, 0.4433, 0.3231], ["Se", "4a", 0.0088, 0.1163, 0.9499], ["Se", "4a", 0.0151, 0.107, 0.7376], ["Se", "4a", 0.0253, 0.8751, 0.2298], ["Se", "4a", 0.0337, 0.8682, 0.4587], ["Se", "4a", 0.2358, 0.6323, 0.1588], ["Se", "4a", 0.2352, 0.6239, 0.9542], ["Se", "4a", 0.2411, 0.8596, 0.8506], ["Se", "4a", 0.2411, 0.6418, 0.3546]], "relaxed_in": "r²SCAN+rVV10", "starting_structure": "a measured one from the Crystallography Open Database"}, "notes_on_the_results": {"notes": ["The run of LC-ωPBE didn't finish."]}, "run_times": {"this_calculation": ["LC-ωPBE single point (56 atoms, 4 k-points): 17 min on 32 vCPUs (AMD EPYC).", "The DFT code, double-range-separated hybrid single point with band energies, unfinished (56 atoms, 4 k-points, bands at 1 k-point): 13 h on 32 vCPUs (AMD EPYC).", "Together these used 409 vCPU-hours."]}}